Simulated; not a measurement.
{"formula": "YRhIn", "space_group": "Pnma", "property": "plasma frequency and Fermi velocity", "method": {"name": "r²SCAN", "program": "The DFT code and BoltzTraP2 26.3.1", "known_error": "In our tests on 28 metals, its plasma frequencies missed the measured ones by 13% in the median and were mostly too high, most of all in the magnets Fe and FeSn, at 1.7 and 2.6 times the measured."}, "notes": ["BoltzTraP2 interpolated the bands from 360 irreducible k-points. The sums over the Fermi surface are at 300 K, without spin–orbit coupling. The plasma frequency is Drude's, unscreened. All electrons are taken to have one mean free path λ, which isn't calculated. Correlations that make electrons heavier are left out."], "structure": {"cell": {"a": 7.028, "b": 4.27, "c": 8.446}, "sites": [["Y", "4c", 0.0378, 0.25, 0.1771], ["Rh", "4c", 0.2488, 0.25, 0.8719], ["In", "4c", 0.1419, 0.25, 0.5608]], "relaxed_in": "r²SCAN", "starting_structure": "a calculated one from the Alexandria database"}, "values": {"plasma_frequency_eV": 3.59, "rms_fermi_velocity_1e5_m_per_s": 4.51, "resistivity_times_mean_free_path_1e-16_ohm_m2": 18.1, "lowest_plasma_frequency_eV": 2.23, "highest_plasma_frequency_eV": 4.59, "resistivity_times_mean_free_path_along_best_axis_1e-16_ohm_m2": 11.1, "resistivity_times_mean_free_path_along_worst_axis_1e-16_ohm_m2": 50.6}, "ground_state": {"method": "r²SCAN", "program": "dft", "energy_above_hull_meV_per_atom": 0, "magnetic_order": "none"}, "notes_on_the_results": {"notes": ["The plasma frequency is 4.59 eV along b, 3.55 along a and 2.23 along c, with a root mean square of 3.59. On their own k-mesh, these sums have 0.51 states per eV and atom at the Fermi level.", "The resistivity times λ is 11.1 × 10⁻¹⁶ Ω m² along b, 18.0 along a and 50.6 along c, with a harmonic mean of 18.1."]}, "run_times": {"this_property": ["r²SCAN single point with band energies, 5 runs (12 atoms, 200 k-points): from 10 s (bands at 60 k-points) to 41 s (bands at 320 k-points) on 16 vCPUs, summing to 90 s.", "BoltzTraP2, band interpolation and Boltzmann transport, 3 runs (12 atoms): from 3 s (8 bands, 156 irreducible k-points) to 4 s (7 bands, 60 irreducible k-points) on 4 vCPUs (AMD EPYC), summing to 10 s.", "Together these used 25 vCPU-minutes."]}}